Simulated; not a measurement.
{"formula": "CsNp(AsO4)2", "space_group": "P-3", "property": "refractive index and optical absorption", "method": {"name": "r²SCAN by independent particles, moved to HSE06's gap, without excitons, local fields, phonons or spin–orbit coupling", "program": "dft", "known_error": "In our test on PbTe, whose gap spin–orbit coupling nearly closes, this method falsely made it a solar cell of 28% efficiency."}, "notes": ["Spin–orbit coupling, which is left out, splits a partly filled f shell, and may change the gap and this spectrum markedly.", "The onsets share the error of HSE06's gap. We have no test on such magnets, and in our tests on four magnetic dioxides of actinides HSE06 missed the measured gap by 0.3 eV on average.", "The remaining notes are on the crystal's structure and ground state.", "A partly filled 5f shell has several states in r²SCAN, and a calculation can end in one that is up to 0.1 eV per atom above the lowest, with another gap and another ranking of the magnetic orders.", "The ground state's moments on neptunium are the spins alone, without the orbital moments that spin–orbit coupling brings. The real moments on neptunium, and their order, may be quite different, or they may vanish.", "r²SCAN puts the filled 5f levels of neptunium too high and the empty ones too low, so the real gap may be much wider than r²SCAN's, as it was by 1.5 to 2 eV in our tests of three dioxides.", "The ground state's two gaps alone don't show whether spin–orbit coupling has inverted the bands.", "With spin–orbit coupling a gap in r²SCAN is usually too narrow, unless the bands are inverted, so it needn't be nearer the real one than the gap without.", "r²SCAN can choose the wrong magnetic order, or give one to a crystal that really has none."], "caution": "Some of these results are doubtful; see the notes after them.", "values": {"refractive_index_at_long_wavelengths": 1.73, "electronic_permittivity": 3.0, "refractive_index_at_589_nm": 1.77, "refractive_index_at_589_nm_by_polarisation": {"across c": 1.75, "along c": 1.8}, "birefringence_at_long_wavelengths": 0.042, "birefringence_at_589_nm": 0.042, "abbe_number": 27, "onset_of_direct_absorption_at_1_per_μm_eV": 3.26, "onset_above_band_gap_eV": 0.03, "onset_of_direct_absorption_at_10_per_μm_eV": 4.49, "direct_absorption_at_589_nm_per_μm": 0, "efficiency_of_an_ideal_solar_cell_0.5_μm_thick_by_direct_absorption_percent": 1.3}, "structure": {"cell": {"a": 5.284, "c": 9.424}, "sites": [["Cs", "1a", 0, 0, 0], ["Np", "1b", 0, 0, 0.5], ["As", "2d", "1/3", "2/3", 0.2921], ["O", "2d", "1/3", "2/3", 0.1192], ["O", "6g", 0.0594, 0.3494, 0.3642]], "relaxed_in": "r²SCAN", "starting_structure": "a calculated one from the Alexandria database"}, "ground_state": {"method": "r²SCAN", "program": "dft", "energy_above_hull_meV_per_atom": 5, "magnetic_order": "ferromagnetic", "kind_of_order_is_decided_in_this_method": false}, "notes_on_the_results": {"notes": ["Spin–orbit coupling takes much of r²SCAN's gap, so this spectrum, which lacks it, may be far from the real one.", "Every transition is moved up by 2.04 eV, which makes the least direct gap 3.24 eV, as in HSE06. That is also its band gap, to within 0.02 eV.", "The transition across r²SCAN's least direct gap, at L, is forbidden or nearly so: its Kane energy 2|p|²/m is under 0.01 eV. No transition at that point up to 3.0 eV higher has a mean Kane energy of 1 eV.", "Some polarisation reaches 1 per μm at 3.25 eV, but from 3.86 to 4.40 eV none does, and only at 4.41 eV do they all. By axis, it is first reached at 3.25 eV across c and 4.41 eV along c. In between, the strongest absorption falls back to 0.00 per μm, at 4.30 eV.", "Up to 10 eV, the mean ε₂, smoothed by 0.1 eV, has 6 peaks, of which the lowest in energy and the most prominent are 0.30 at 3.7 eV, 1.3 at 4.6 eV, 2.6 at 5.8 eV and 2.3 at 7.1 eV.", "The shift exceeds the gap that it corrects, so the strength of the absorption near the edge is uncertain. Where that absorption is strong, the index is uncertain too, even at long wavelengths. In a magnet one shift for all transitions is crude, and those within an ion's own shell, which colour many such crystals, are missing. With Np, spin–orbit coupling could lower the edge by anything from almost nothing to about 1.2 eV, and no value from this spectrum is corrected for that. If p, d or f levels of Np form a band edge, spin–orbit coupling mixes them, which can brighten a weak or forbidden transition, though not one that parity forbids, and can shrink the spread between polarisations. r²SCAN misplaces the f levels of Np, so the transitions from or to them are unreliable.", "A weaker band lies below the main absorption, and the onset at 1 per μm may be either's.", "The remaining notes are on the crystal's structure and ground state.", "The magnetic order is undecided, since the lowest states are too close to rank with confidence."]}, "run_times": {"this_property": ["HSE06 single point with band energies, 2 runs (12 atoms, 36 k-points, bands at 3 k-points, spin-polarised): 75 s to 2.0 min each on 16 vCPUs (Intel Xeon).", "PBEsol+U single point, 2 runs (12 atoms, 12 k-points, spin-polarised): 7 to 8 s each on 4 vCPUs (Intel Xeon).", "PBEsol+U search for the lowest filling of the orbitals (12 atoms, 12 k-points, spin-polarised, light settings): 19 s on 4 vCPUs (Intel Xeon).", "r²SCAN single point with independent-particle optics, 2 runs (12 atoms, 196 k-points, spin-polarised): 22 s (1 k-point for the optics, 30 empty bands) and 3.2 min (57 empty bands, k·p interpolation between the k-points) on 16 vCPUs (Intel Xeon).", "Together these used 1.8 vCPU-hours."]}}